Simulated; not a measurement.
{"formula": "SrPa2Se5", "space_group": "I4/mcm", "property": "electric field gradients and quadrupole couplings", "method": {"name": "r²SCAN+rVV10", "program": "dft", "known_error": "In our tests on 74 crystals, none a known magnet or with a U, 83 quadrupole couplings lay typically 10% from the measured ones, but small ones can be far off, and in four salts with nearly degenerate d orbitals Fe's Mössbauer splittings were mostly 1.6 to 3 times too large."}, "notes": ["The gradients are for atoms at rest. Vzz is the tensor's principal value of largest size. A coupling is the size of eQVzz/h, for the isotope's tabulated quadrupole moment Q (Stone, IAEA, INDC(NDS)-0833, 2021). A site's number counts its element's sites in the structure's order.", "Spin–orbit coupling is left out, which can move the gradients at and beside Pa. In our tests it moved some heavy elements' by next to nothing, and Bi's in Bi₂Se₃ by over half.", "The gradients are those of the magnetic state, whose order, uneven filling of the orbitals or slight distortion can give a site a gradient or an asymmetry that the structure's symmetry forbids. Where it makes a site's atoms differ, the largest is given. An NQR line leaves out the hyperfine field of that order, which would split it.", "The remaining notes are on the crystal's structure and ground state.", "Few compounds of Pa have been made, so a missing competing phase is likelier than usual.", "A partly filled 5f shell has several states in r²SCAN, and a calculation can end in one that is up to 0.1 eV per atom above the lowest, with another gap and another ranking of the magnetic orders.", "r²SCAN puts the filled 5f levels of protactinium too high and the empty ones too low, which can close a gap, and then makes its magnetic order unreliable.", "r²SCAN+rVV10 can give a metal moments that are too large, or that the real one lacks, and can choose the wrong order."], "caution": "Some of these results are doubtful; see the notes after them.", "values": {"sites": {"Sr": {"Vzz_1e21_V_per_m2": 0.35, "asymmetry": 0.0, "Vzz_axis": "along c (towards a neighbouring Se)", "isotope": "87Sr", "quadrupole_coupling_size_MHz": 2.56, "highest_NQR_line_MHz": 0.427}, "Pa": {"Vzz_1e21_V_per_m2": null}, "Se1": {"Vzz_1e21_V_per_m2": -6.31, "asymmetry": 0.0}, "Se2": {"Vzz_1e21_V_per_m2": -6.5, "asymmetry": 0.9}}}, "structure": {"cell": {"a": 7.783, "c": 13.569}, "sites": [["Sr", "4a", 0, 0, 0.25], ["Pa", "8h", 0.1547, 0.6547, 0], ["Se", "4c", 0, 0, 0], ["Se", "16l", 0.1507, 0.6507, 0.3622]], "relaxed_in": "r²SCAN+rVV10", "starting_structure": "a calculated one from the Open Quantum Materials Database"}, "ground_state": {"method": "r²SCAN+rVV10", "program": "dft", "energy_above_hull_meV_per_atom": 20, "magnetic_order": "ferromagnetic", "kind_of_order_is_decided_in_this_method": false}, "notes_on_the_results": {"notes": ["In 10²¹ V/m², Vzz comes out as −20.4 (asymmetry 0.43) at Pa. That isn't given as a value, since the f shell may be partly filled, and this calculation can't be relied on for which of its orbitals are filled.", "At Se1 and Se2, a coarser mesh of k-points may change the gradient by up to a quarter, or by 0.04 × 10²¹ V/m² where it is small.", "Where the asymmetry is near 1, Vzz's sign and axis say little.", "The remaining notes are on the crystal's structure and ground state.", "The crystal lies 20 meV per atom above another structure of this formula, one built by analogy with a form of SrTh₂Se₅, in space group P2_1/c.", "The ground state's moments on protactinium are the spins alone, without the orbital moments that spin–orbit coupling brings. The real moments on protactinium, and their order, may be quite different, or they may vanish.", "The magnetic order is undecided, since the lowest states are too close to rank with confidence.", "Spin–orbit coupling takes the ground state's density of states at the Fermi level from 0.41 to 0.74 per eV per atom. So large a change may come from a sharp peak, and is then unreliable."]}, "run_times": {"this_property": ["r²SCAN+rVV10 single point with electric field gradients, 2 runs (16 atoms, spin-polarised): 2.2 min (8×8×8 k-mesh) and 2.4 min (245 k-points) on 16 vCPUs."]}}